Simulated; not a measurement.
{"material": "I4/mmm NbPd₃(101) on I4/mcm Zr₂Si(211)", "family": "joints between two conductors", "design": {"substrate": "Zr2Si", "film": "NbPd3", "fit": 1}, "method": "One abrupt interface between two stoichiometric slabs in vacuum, at 0 K, with the film strained to the substrate. Indices are on the axes of each space group's standard setting. Each crystal was relaxed beforehand in r²SCAN+rVV10 in VASP. The learned potential PET-MAD ranked its faces and endings, and with D3 chose the arrangement, and but for magnetic metals and some other magnets set the film's thinning and inner displacements and each slab's far face, which DFT holds as they are. r²SCAN+rVV10 in our DFT code (PAW, 480 eV, dipole correction) relaxed up to 6 Å on each side of the interface, and the same atoms of each slab alone, for up to three pairs of endings. The values are those of the pair with the highest work of separation less the cost of its two cuts, which is the potential's less what the bare slabs gain in DFT.", "check_against_measurements": {"summary": "The works were compared with published values for 30 pairs. The 6 pairs of solid elements, whose values rest on estimated surface energies, were 0.27 J/m² off (root mean square), but the 24 of a metal on a carbide, nitride or boride, mostly measured as liquid drops and then raised by 28% (the median by which the solid metals' calculated surface energies exceed their liquids' measured surface tensions), were 1.3 J/m² too high on average, and their differences hardly beat predicting none (1.15 against 1.26 J/m²). The work functions of 41 faces, nearly all of elements, were 0.31 eV off, and 0.11 eV too low on average. Works between other compounds, and the distance, are unchecked. About a fifth of the library was added after this comparison: most of its magnets, ordered alloys and semimetals, every crystal of over 24 atoms, and those with Pr, Nd or a noble gas.", "properties": {"work of separation": {"bar": "missed, with an error in a change of 1.18 J/m², against a bar of 0.45 and 1.44 for predicting no change", "least_change_taken_as_resolved": "1.45 J/m²"}, "contact potential": {"bar": "missed, with an error in a change of 0.41 eV, against a bar of 0.30 and 0.82 for predicting no change", "least_change_taken_as_resolved": "0.45 eV"}}}, "warnings": ["Nothing tests how far the two crystals would react in time, or whether this interface could be grown. Other faces, endings or oxygen contents can give very different values."], "substrate": {"formula": "Zr2Si", "space_group": "I4/mcm", "lattice_lengths_A": [6.619, 6.619, 5.284], "face": "(211)", "cells_in_the_ending": 1, "outer_planes_before_relaxing": "ZrSi, Zr₂ at 0.6 Å, ZrSi at 1.2 Å, ZrSi at 2.7 Å", "on_the_relaxed_bare_face": "each element's outermost atom lies at a depth of 0.0 Å for Si and 0.3 Å for Zr", "bare_work_function_eV": 4.09}, "film": {"formula": "NbPd3", "space_group": "I4/mmm", "lattice_lengths_A": [3.896, 3.896, 7.995], "face": "(101)", "cells_in_the_ending": 1, "outer_planes_before_relaxing": "Pd, Nb at 0.9 Å, Pd at 1.8 Å, Pd at 2.6 Å", "on_the_relaxed_bare_face": "each element's outermost atom lies at a depth of 0.0 Å for Pd and 0.9 Å for Nb", "note": "The lattice lengths are the unstrained crystal's, and the bare levels the strained film's.", "bare_work_function_eV": 4.53}, "fit": "5 cells of NbPd₃(101) on 2 of Zr₂Si(211), with [10-1] along [11-3], in 89.6 Å² and 140 atoms; the film is strained by +3.5% and +0.0% in the plane and −1.1% along its normal", "values": {"work_of_separation_J_per_m2": 4.09, "shortest_distance_across_A": 2.38, "contact_potential_eV": 0.44}, "standard_errors": {"work_of_separation_J_per_m2": 0.04, "contact_potential_eV": 0.04}, "definitions": {"work_of_separation_J_per_m2": "The energy to part the interface into two relaxed slabs, with the film still strained.", "shortest_distance_across_A": "The shortest distance between an atom of the substrate and one of the film.", "contact_potential_eV": "The film's work function less the substrate's, on the bare faces that join.", "standard_errors": "Rough allowances for tied endings, a field in a slab, charge in r²SCAN's bands or a semimetal's gap on the k-mesh. They aren't statistical, and leave out the method's own error."}, "search": ["the learned potential PET-MAD, with D3's dispersion, relaxed 48 placings of 3 pairs of endings, and has a work of separation of 4.24 J/m² for this one", "Zr₂Si ends, before relaxing and in one cell of its face, in ZrSi, Zr₂ at 0.6 Å, ZrSi at 1.2 Å, ZrSi at 2.7 Å", "NbPd₃ ends, before relaxing and in one cell of its face, in Pd, Nb at 0.9 Å, Pd at 1.8 Å, Pd at 2.6 Å"], "other_endings": ["in the same DFT with NbPd₃ ending in Pd, Pd at 0.9 Å, Nb at 1.8 Å, Pd at 2.6 Å, which ranks 0.09 J/m² behind: contact potential +0.52 eV and work of separation 4.01 J/m², with a bare work function of 4.61 eV for NbPd₃ and Pd–Si nearest across (its joined cell's furthest atom, of Si, moved 2.24 Å; less sure, for a rearranged joined cell and the start of a reaction or of mixing)", "in the same DFT with NbPd₃ ending in Nb, Pd at 0.9 Å, Pd at 1.8 Å, Pd at 2.6 Å, which ranks 0.37 J/m² behind: contact potential −0.09 eV and work of separation 3.92 J/m², with a bare work function of 4.00 eV for NbPd₃ and Pd–Si nearest across (its joined cell's furthest atom, of Nb, moved 1.50 Å; less sure, for a rearranged joined cell and a rearranged bare slab)", "another pair of endings ties with the first, in this ranking or in the potential's alone, so its values could have come first"], "bonding": "shortest distance across 2.38 Å (Pd–Si, the film's atom first); contacts within 1.17 times their covalent radii and 0.7 Å of both atoms' shortest: Pd–Si 4.5 per nm² at 2.38–2.62 Å, Pd–Zr 14.5 per nm² at 2.53–3.23 Å, Nb–Si 3.3 per nm² at 2.57–2.72 Å, Nb–Zr 6.7 per nm² at 3.02–3.27 Å", "structure": {"cell_A": [[3.896, 8.339, 0.0], [-10.749, 0.0, 0.0], [0.0, 0.0, 40.32]], "symbols": "Si Zr Zr Zr Zr Si Si Zr Zr Zr Zr Si Si Zr Zr Zr Zr Si Si Zr Zr Zr Zr Si Si Zr Zr Zr Zr Si Si Zr Zr Zr Zr Si Si Zr Zr Zr Zr Si Si Zr Zr Zr Zr Si Si Zr Zr Zr Zr Si Si Zr Zr Zr Zr Si Pd Pd Nb Pd Pd Pd Nb Pd Pd Pd Nb Pd Pd Pd Nb Pd Pd Pd Nb Pd Pd Pd Nb Pd Pd Pd Nb Pd Pd Pd Nb Pd Pd Pd Nb Pd Pd Pd Nb Pd Pd Pd Nb Pd Pd Pd Nb Pd Pd Pd Nb Pd Pd Pd Nb Pd Pd Pd Nb Pd Pd Pd Nb Pd Pd Pd Nb Pd Pd Pd Nb Pd Pd Pd Nb Pd Pd Pd Nb Pd", "substrate_atoms": 60, "positions_from_the_learned_potential_A": [[-0.79, 1.38, 7.37], [-3.53, 5.22, 7.67], [-6.29, 7.32, 7.94], [-3.51, 1.85, 8.03], [-0.93, 3.99, 8.38], [-3.58, 7.86, 8.52], [-4.92, 5.92, 9.9], [-0.71, 1.4, 10.14], [-3.51, 3.54, 10.44], [-2.23, 6.42, 10.57], [-3.51, 0.21, 10.9], [-0.83, 4.03, 11.18], [-2.13, 2.13, 12.47], [-4.8, 5.95, 12.7], [-2.22, 8.08, 13.04], [-4.82, 2.62, 13.18], [-2.23, 4.75, 13.52], [-3.43, 0.23, 13.76], [-6.2, 6.66, 15.03], [-2.04, 2.16, 15.32], [-4.8, 4.29, 15.65], [-3.53, 7.12, 15.75], [-4.8, 0.98, 16.13], [-2.11, 4.78, 16.38], [-3.44, 2.96, 17.69], [-6.14, 6.64, 17.86], [-2.15, 0.53, 18.23], [-0.64, 3.42, 18.42], [-3.43, 5.56, 18.82], [-4.84, 1.11, 18.88], [-6.16, 1.38, 7.37], [1.85, 5.22, 7.67], [-0.92, 7.32, 7.94], [-8.89, 1.85, 8.03], [-6.3, 3.99, 8.38], [1.79, 7.86, 8.52], [0.46, 5.92, 9.9], [-6.09, 1.4, 10.14], [-8.89, 3.54, 10.44], [-7.6, 6.42, 10.57], [-8.88, 0.21, 10.9], [-6.2, 4.03, 11.18], [-7.5, 2.13, 12.47], [0.58, 5.95, 12.7], [3.16, 8.08, 13.04], [0.56, 2.62, 13.18], [-7.61, 4.75, 13.52], [-8.8, 0.23, 13.76], [-0.84, 6.69, 15.05], [-7.37, 2.12, 15.25], [0.54, 4.31, 15.59], [1.85, 7.14, 15.75], [-10.25, 0.91, 16.08], [-7.48, 4.74, 16.25], [-8.82, 2.84, 17.43], [-0.76, 6.75, 17.89], [-7.57, 0.44, 18.12], [-6.24, 3.37, 18.32], [1.82, 5.35, 18.47], [-10.28, 0.73, 18.89], [-0.49, 7.22, 32.95], [-5.33, 1.47, 32.14], [-2.6, 7.3, 31.37], [-0.04, 8.2, 30.42], [-4.91, 2.36, 29.58], [-2.18, 8.21, 28.76], [-3.51, 0.76, 27.89], [-0.78, 6.61, 27.02], [-5.65, 0.79, 26.16], [-3.1, 1.66, 25.32], [-0.38, 7.57, 24.43], [-5.23, 1.74, 23.6], [-2.47, 7.56, 22.8], [-3.89, 0.19, 21.84], [-0.96, 0.98, 21.0], [-2.2, 7.94, 20.25], [-4.2, 3.89, 32.95], [-5.14, 6.47, 32.14], [-6.31, 3.97, 31.37], [-3.75, 4.86, 30.42], [-4.72, 7.36, 29.58], [-5.89, 4.88, 28.76], [-3.32, 5.76, 27.89], [-4.49, 3.28, 27.02], [-5.46, 5.79, 26.16], [-2.9, 6.63, 25.32], [-4.01, 4.19, 24.44], [-4.99, 6.73, 23.56], [-6.12, 4.3, 22.81], [-3.58, 5.18, 21.72], [-0.93, 5.71, 20.83], [-5.87, 5.2, 20.26], [-7.9, 0.55, 32.95], [-8.85, 3.14, 32.14], [-10.02, 0.63, 31.37], [-7.45, 1.52, 30.42], [-8.43, 4.02, 29.58], [-9.6, 1.54, 28.76], [-7.03, 2.43, 27.89], [-4.3, 8.28, 27.02], [-9.17, 2.46, 26.16], [-6.62, 3.33, 25.33], [-7.72, 0.83, 24.45], [-8.73, 3.38, 23.59], [-9.83, 0.96, 22.79], [-7.32, 1.71, 21.82], [-4.97, 2.62, 21.04], [-8.93, 2.47, 19.8], [-7.72, 5.56, 32.95], [2.09, 8.14, 32.14], [0.92, 5.63, 31.37], [-7.27, 6.53, 30.42], [-1.39, 0.69, 29.58], [1.34, 6.54, 28.76], [-6.84, 7.43, 27.89], [-8.01, 4.94, 27.02], [1.77, 7.46, 26.16], [-6.43, 8.33, 25.31], [-7.59, 5.89, 24.48], [-1.72, 0.08, 23.58], [1.0, 5.97, 22.78], [-7.15, 6.84, 21.94], [-4.9, 7.83, 20.77], [1.49, 7.0, 20.33], [-0.68, 2.22, 32.95], [-1.62, 4.81, 32.14], [-2.79, 2.3, 31.37], [-0.23, 3.19, 30.42], [-1.2, 5.69, 29.58], [-2.37, 3.21, 28.76], [0.2, 4.09, 27.89], [-0.97, 1.61, 27.02], [-1.94, 4.13, 26.16], [0.6, 4.98, 25.32], [-0.57, 2.54, 24.42], [-1.5, 5.02, 23.53], [-2.67, 2.61, 22.73], [-0.05, 3.41, 21.7], [-8.22, 4.44, 21.23], [-2.58, 3.08, 20.14]], "relaxed_positions_A": [[-0.79, 1.38, 7.37], [-3.53, 5.22, 7.67], [-6.29, 7.32, 7.94], [-3.51, 1.85, 8.03], [-0.93, 3.99, 8.38], [-3.58, 7.86, 8.52], [-4.92, 5.92, 9.9], [-0.71, 1.4, 10.14], [-3.51, 3.54, 10.44], [-2.23, 6.42, 10.57], [-3.51, 0.21, 10.9], [-0.83, 4.03, 11.18], [-2.13, 2.13, 12.47], [-4.8, 5.95, 12.7], [-2.22, 8.08, 13.04], [-4.82, 2.62, 13.18], [-2.23, 4.75, 13.52], [-3.43, 0.23, 13.76], [-6.22, 6.64, 15.04], [-2.04, 2.14, 15.32], [-4.81, 4.28, 15.65], [-3.54, 7.12, 15.75], [-4.83, 0.96, 16.13], [-2.13, 4.77, 16.38], [-3.44, 2.91, 17.7], [-6.14, 6.61, 17.87], [-2.15, 0.5, 18.27], [-0.63, 3.41, 18.39], [-3.46, 5.53, 18.8], [-4.86, 1.07, 18.87], [-6.16, 1.38, 7.37], [1.85, 5.22, 7.67], [-0.92, 7.32, 7.94], [-8.89, 1.85, 8.03], [-6.3, 3.99, 8.38], [1.79, 7.86, 8.52], [0.46, 5.92, 9.9], [-6.09, 1.4, 10.14], [-8.89, 3.54, 10.44], [-7.6, 6.42, 10.57], [-8.88, 0.21, 10.9], [-6.2, 4.03, 11.18], [-7.5, 2.13, 12.47], [0.58, 5.95, 12.7], [3.16, 8.08, 13.04], [0.56, 2.62, 13.18], [-7.61, 4.75, 13.52], [-8.8, 0.23, 13.76], [-0.84, 6.67, 15.06], [-7.38, 2.11, 15.24], [0.52, 4.29, 15.59], [1.83, 7.14, 15.77], [-10.26, 0.89, 16.06], [-7.49, 4.73, 16.26], [-8.84, 2.79, 17.41], [-0.75, 6.69, 17.89], [-7.56, 0.43, 18.14], [-6.24, 3.34, 18.33], [1.82, 5.34, 18.46], [-10.25, 0.75, 18.84], [-0.48, 7.27, 32.99], [-5.32, 1.52, 32.17], [-2.6, 7.35, 31.41], [-0.03, 8.24, 30.46], [-4.9, 2.4, 29.62], [-2.17, 8.26, 28.79], [-3.5, 0.81, 27.93], [-0.77, 6.66, 27.06], [-5.64, 0.84, 26.19], [-3.09, 1.71, 25.34], [-0.38, 7.61, 24.47], [-5.23, 1.78, 23.62], [-2.45, 7.61, 22.85], [-3.87, 0.24, 21.83], [-0.9, 0.96, 20.99], [-2.2, 7.95, 20.29], [-4.19, 3.94, 32.99], [-5.13, 6.52, 32.17], [-6.3, 4.01, 31.41], [-3.74, 4.91, 30.46], [-4.72, 7.41, 29.62], [-5.88, 4.92, 28.79], [-3.32, 5.81, 27.93], [-4.48, 3.32, 27.06], [-5.45, 5.84, 26.19], [-2.89, 6.67, 25.35], [-4.01, 4.23, 24.48], [-4.97, 6.76, 23.59], [-6.09, 4.32, 22.85], [-3.58, 5.2, 21.71], [-0.91, 5.75, 20.83], [-5.89, 5.22, 20.27], [-7.9, 0.6, 32.99], [-8.84, 3.19, 32.17], [-10.01, 0.68, 31.41], [-7.45, 1.57, 30.46], [-8.42, 4.07, 29.62], [-9.59, 1.59, 28.79], [-7.02, 2.47, 27.93], [-4.29, 8.33, 27.06], [-9.16, 2.51, 26.19], [-6.61, 3.36, 25.36], [-7.72, 0.85, 24.48], [-8.73, 3.45, 23.61], [-9.82, 1.01, 22.87], [-7.32, 1.76, 21.83], [-4.93, 2.67, 21.04], [-8.94, 2.53, 19.79], [-7.71, 5.6, 32.99], [2.1, 8.19, 32.17], [0.92, 5.68, 31.41], [-7.26, 6.57, 30.46], [-1.38, 0.74, 29.62], [1.35, 6.59, 28.79], [-6.84, 7.48, 27.93], [-8.0, 4.99, 27.06], [1.78, 7.51, 26.19], [-6.43, 8.35, 25.34], [-7.59, 5.92, 24.52], [-1.72, 0.13, 23.6], [0.98, 6.02, 22.83], [-7.14, 6.84, 22.0], [-4.92, 7.88, 20.81], [1.52, 6.98, 20.36], [-0.67, 2.27, 32.99], [-1.61, 4.85, 32.17], [-2.78, 2.35, 31.41], [-0.22, 3.24, 30.46], [-1.2, 5.74, 29.62], [-2.36, 3.25, 28.79], [0.2, 4.14, 27.93], [-0.96, 1.66, 27.06], [-1.93, 4.17, 26.19], [0.61, 5.03, 25.35], [-0.57, 2.56, 24.47], [-1.51, 5.05, 23.56], [-2.67, 2.65, 22.75], [-0.06, 3.43, 21.74], [-8.22, 4.45, 21.26], [-2.53, 3.1, 20.16]], "largest_force_eV_per_A": 0.019}, "run_times": ["structure search with the learned potential PET-MAD and D3 (140 atoms): 284 s on 16 vCPUs (AMD EPYC).", "r²SCAN+rVV10 relaxation of a slab in our DFT code, 7 runs (60 to 140 atoms): 98 to 1,187 s each on 16 vCPUs (Intel Xeon).", "r²SCAN+rVV10 single point of a slab in our DFT code, 7 runs (60 to 140 atoms): 113 to 706 s each on 16 vCPUs (Intel Xeon)."]}